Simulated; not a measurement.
{"formula": "Mg2Rh5ZnB2", "space_group": "P4/mbm", "property": "plasma frequency and Fermi velocity", "method": {"name": "r²SCAN", "program": "The DFT code and BoltzTraP2 26.3.1", "known_error": "In our tests on 28 metals, its plasma frequencies missed the measured ones by 13% in the median and were mostly too high, most of all in the magnets Fe and FeSn, at 1.7 and 2.6 times the measured."}, "notes": ["BoltzTraP2 interpolated the bands from 1408 irreducible k-points. The sums over the Fermi surface are at 300 K, without spin–orbit coupling. The plasma frequency is Drude's, unscreened. All electrons are taken to have one mean free path λ, which isn't calculated. Correlations that make electrons heavier are left out."], "structure": {"cell": {"a": 9.329, "c": 2.907}, "sites": [["Mg", "4g", 0.1761, 0.6761, 0], ["Rh", "2c", 0, 0.5, 0.5], ["Rh", "8j", 0.071, 0.2162, 0.5], ["Zn", "2a", 0, 0, 0], ["B", "4g", 0.3727, 0.8727, 0]], "relaxed_in": "r²SCAN", "starting_structure": "a calculated one from the Materials Cloud three-dimensional crystals database, as copied in the data set Massive Atomic Diversity"}, "values": {"plasma_frequency_eV": 4.76, "rms_fermi_velocity_1e5_m_per_s": 6.07, "resistivity_times_mean_free_path_1e-16_ohm_m2": 13.6, "lowest_plasma_frequency_eV": 3.33, "highest_plasma_frequency_eV": 6.76, "resistivity_times_mean_free_path_along_best_axis_1e-16_ohm_m2": 6.97, "resistivity_times_mean_free_path_along_worst_axis_1e-16_ohm_m2": 26.2}, "ground_state": {"method": "r²SCAN", "program": "dft", "energy_above_hull_meV_per_atom": 0, "magnetic_order": "none"}, "notes_on_the_results": {"notes": ["The plasma frequency is 3.33 eV in the ab plane and 6.76 along c, with a root mean square of 4.76.", "The resistivity times λ is 26.2 × 10⁻¹⁶ Ω m² in the ab plane and 6.97 along c, with a harmonic mean of 13.6."]}, "run_times": {"this_property": ["r²SCAN single point with band energies, 10 runs (20 atoms, 162 k-points): from 8 s (bands at 45 k-points) to 48 s (bands at 704 k-points) on 16 vCPUs (AMD EPYC), summing to 4.2 min.", "BoltzTraP2, band interpolation and Boltzmann transport, 5 runs (20 atoms, 12 bands): from 3 s (45 irreducible k-points) to 23 s (1,408 irreducible k-points) on 4 vCPUs (AMD EPYC), summing to 41 s.", "Together these used 70 vCPU-minutes."]}}